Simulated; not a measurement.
{"formula": "Li4PTe", "space_group": "P-1", "property": "spin–orbit splittings at the band edges", "method": {"name": "r²SCAN with spin–orbit coupling", "program": "dft", "known_error": "In our tests on 11 semiconductors with no atom heavier than tellurium, r²SCAN's split-off energies were typically 5% under the measured ones (in Carrier and Wei, arXiv:cond-mat/0403409), while its gaps are usually too narrow, and its spin splittings have had only one test against measurement (Sakano et al., arXiv:1205.3005)."}, "notes": ["The bands, and so the gap, were made self-consistent with spin–orbit coupling, with no atom moved.", "The crystal has an inversion, which with time reversal keeps every level twofold, so no band's spins are split.", "Coordinates of k are in the reciprocal axes of the conventional cell.", "The remaining notes are on the crystal's structure and ground state.", "The gap in r²SCAN is typically 20 to 30% too narrow, by our tests."], "structure": {"cell": {"a": 5.358, "b": 7.263, "c": 7.468, "alpha": 111.69, "beta": 106.88, "gamma": 103.68}, "sites": [["Li", "2i", 0.0537, 0.27, 0.4602], ["Li", "2i", 0.2106, 0.2242, 0.8163], ["Li", "2i", 0.2813, 0.6537, 0.2517], ["Li", "2i", 0.4286, 0.0429, 0.2118], ["P", "2i", 0.2855, 0.0108, 0.4874], ["Te", "2i", 0.251, 0.6469, 0.8525]], "relaxed_in": "r²SCAN", "starting_structure": "a calculated one from the Alexandria database"}, "values": {"r²SCAN_gap_without_the_coupling_eV": 1.89, "r²SCAN_gap_with_the_coupling_eV": 1.88, "valence_top_at": "zone-boundary point k = (0, 0.5, −0.5)", "conduction_bottom_at": "near k = (0.51, 0.06, −0.4)", "valence_spin_splitting_meV": 0, "valence_spin_splitting_coefficient_α_eV_Å": 0, "conduction_spin_splitting_meV": 0, "conduction_spin_splitting_coefficient_α_eV_Å": 0}, "ground_state": {"method": "r²SCAN", "program": "dft", "energy_above_hull_meV_per_atom": 53, "magnetic_order": "none"}, "notes_on_the_results": {"notes": ["Without the coupling, neither edge is a threefold level that lies clear of the other bands, so no split-off energy is given."]}, "run_times": {"this_property": ["r²SCAN+SOC single point with band energies (12 atoms, 45 k-points, with a search for the band edges over many further k-points): 18 s on 16 vCPUs (Intel Xeon)."]}}